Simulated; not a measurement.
{"formula": "AgAlGeS4", "space_group": "I-4", "property": "lattice thermal conductivity", "of": {"temperature_K": 600}, "method": {"name": "the phonons' Boltzmann equation with three-phonon, four-phonon and isotope scattering, and wave-like tunnelling between branches, on forces from r²SCAN", "program": "The DFT code, phono3py 4.13 and FourPhonon 1.3, with our own scripts for the force constants", "known_error": "In our test of r²SCAN near 300 K on 7 crystals with such strongly damped phonons, it was typically a factor of 1.4 from the measured value, and mostly too low."}, "notes": ["The crystal is taken as perfectly ordered, and any mixing of its elements on one kind of site, as in a solid solution, would usually lower the conductivity, and greatly if their masses differ widely.", "The conductivity is a mean over directions, for the perfect lattice as it is at 0 K, whether or not that survives to this temperature.", "The force constants were fitted to the forces in 206 randomly displaced supercells, with Born charges found by perturbation theory with r²SCAN.", "The strongest bonds set the cubic forces' share, which says little of a loosely held atom.", "The carriers' medians are weighted by the heat that each mode carries, and that of the free path needn't be the product of the other two. These medians follow whichever modes still carry the heat, so more scattering can raise them.", "Branches are counted from the lowest at each wavevector.", "The phonons' mesh has 1,694 wavevectors, and a listed mode's share of the heat is that of all its equivalent wavevectors together. The modes nearest Γ also stand for the longer waves that the mesh misses, so their shares, and those of the lowest frequencies, depend on the mesh. The four-phonon rates are sampled at random, so the lifetime and share of a mode that is scattered mostly that way can be far off.", "Tunnelling between branches is in the conductivity, and is left out of the shares of the heat and of the medians.", "Wavevectors q are in the reciprocal axes of the conventional cell.", "The remaining notes are on the crystal's structure and ground state.", "r²SCAN puts Cu's and Ag's filled d levels too high, so such a compound's gap is typically 0.6 to 1.1 eV too narrow, and can close."], "caution": "Some of these results are doubtful; see the notes after them.", "values": {"conductivity_W_per_m_K": 1.1, "conductivity_by_axis_W_per_m_K": {"a": 1.1, "b": 1.1, "c": 1.2}, "isotopically_pure_conductivity_W_per_m_K": 1.1, "conductivity_in_100_nm_grains_W_per_m_K": 0.84, "conductivity_by_axis_within_one_100_nm_grain_W_per_m_K": {"a": 0.8, "b": 0.8, "c": 0.92}, "frequency_below_which_heat_is_carried_in_100_nm_grains_cm-1": {"50%": 38, "90%": 117}, "percent_of_heat_by_the_lowest_three_branches_in_100_nm_grains": 66, "lattice_thermal_diffusivity_mm2_per_s": 0.64, "isochoric_heat_capacity_MJ_per_m3_K": 1.76, "heat_carriers": {"median_free_path_nm": 27, "median_speed_km_per_s": 2.1, "median_lifetime_ps": 11, "percent_of_heat_capacity_that_carries_half_the_heat": 0.34}, "frequency_below_which_heat_is_carried_cm-1": {"50%": 28, "90%": 103}, "percent_of_heat_by_frequency_cm-1": {"0 to 20": 30, "20 to 40": 38, "40 to 60": 9, "60 to 80": 5, "80 to 100": 8, "100 to 120": 4, "120 to 140": 1, "140 to 160": 1, "over 160": 5}, "percent_of_heat_by_branch": {"1": 36, "2": 22, "3": 18, "4": 7, "5": 5, "6": 6, "7 to 21": 6}, "modes_that_carry_the_most_heat": [{"branch": 1, "at": "q = (1/11, 0, 0)", "equivalent_wavevectors": 4, "frequency_cm-1": 11, "speed_km_per_s": 2.3, "lifetime_ps": 97, "percent_of_heat": 6.3}, {"branch": 3, "at": "q = (1/11, 0, 0)", "equivalent_wavevectors": 4, "frequency_cm-1": 22, "speed_km_per_s": 3.9, "lifetime_ps": 27, "percent_of_heat": 5.2}, {"branch": 3, "at": "q = (0, 0, 1/7)", "equivalent_wavevectors": 2, "frequency_cm-1": 20, "speed_km_per_s": 3.9, "lifetime_ps": 52, "percent_of_heat": 4.6}, {"branch": 1, "at": "q = (1/11, 0, 1/7)", "equivalent_wavevectors": 8, "frequency_cm-1": 12, "speed_km_per_s": 1.7, "lifetime_ps": 70, "percent_of_heat": 4.2}, {"branch": 2, "at": "q = (1/11, 0, 0)", "equivalent_wavevectors": 4, "frequency_cm-1": 14, "speed_km_per_s": 2.5, "lifetime_ps": 50, "percent_of_heat": 4.0}, {"branch": 2, "at": "q = (1/11, 0, 1/7)", "equivalent_wavevectors": 8, "frequency_cm-1": 20, "speed_km_per_s": 2.5, "lifetime_ps": 26, "percent_of_heat": 3.4}, {"branch": 1, "at": "q = (1/11, 1/11, 1/7)", "equivalent_wavevectors": 8, "frequency_cm-1": 16, "speed_km_per_s": 2.0, "lifetime_ps": 35, "percent_of_heat": 2.7}, {"branch": 3, "at": "q = (1/11, 0, 1/7)", "equivalent_wavevectors": 8, "frequency_cm-1": 31, "speed_km_per_s": 3.8, "lifetime_ps": 7.2, "percent_of_heat": 2.2}], "heat_capacity_weighted_anharmonic_linewidth_percent_of_frequency": 6.9, "cubic_forces_at_classical_thermal_displacements_percent_of_harmonic": 26, "four_phonon_percent_of_heat_carrying_phonons_scattering": 30, "tunnelling_percent_of_conductivity": 17}, "structure": {"cell": {"a": 5.74, "c": 9.655}, "sites": [["Ag", "2a", 0, 0, 0], ["Al", "2b", 0, 0, 0.5], ["Ge", "2c", 0, 0.5, 0.25], ["S", "8g", 0.2149, 0.2435, 0.3668]], "relaxed_in": "r²SCAN", "starting_structure": "a calculated one from the Alexandria database"}, "ground_state": {"method": "r²SCAN", "program": "dft", "energy_above_hull_meV_per_atom": 8, "magnetic_order": "none"}, "notes_on_the_results": {"notes": ["The conductivity would be 39% higher without four-phonon scattering, and unchanged in the relaxation-time approximation.", "Our own correction for the longest sound waves, which phono3py's mesh samples poorly, gives 14% of the conductivity.", "The grains' walls are taken to scatter every phonon. The conductivity in grains includes 0.19 W/(m K) of tunnelling, which was calculated again with the walls' scattering added to the modes' widths. The values by axis within one grain include tunnelling.", "Tunnelling isn't calculated again for the mean values without four-phonon scattering and with one isotope of each element, but is held at 0.19 W/(m K).", "By the fitted force constants, the lowest optical mode at Γ is 61 cm⁻¹, moving the atoms mostly perpendicular to c, with 51% of its kinetic energy on Ag, 33% on S and 14% on Ge; and the lowest mode of the waves that double the cell, at q = (1/2, 0, 1/2), is 40 cm⁻¹, with 58% of its kinetic energy on Ag, 24% on S and 14% on Ge. Under 40 cm⁻¹ the fit can be off by tens of cm⁻¹, and can hide a weak instability. A mode can be low because its atoms are heavy, so these shares needn't show which atom is held most loosely.", "At 600 K its phonons are strongly damped. Heat then also shifts their frequencies, which is left out, and can change the value by a third or more.", "A separate calculation of its harmonic spectrum, by frozen waves, found no imaginary mode at its own wavevectors."]}, "run_times": {"this_property": ["Drawing of randomly displaced supercells: 1 s on 4 vCPUs (AMD EPYC).", "r²SCAN single point, 180 runs: from 8 s (21 atoms, 12 k-points) to 26 s (35 atoms, 9 k-points) on 4 vCPUs (AMD EPYC), summing to 50 min.", "r²SCAN single point, 30 runs: from 6 s (21 atoms, 32 k-points) to 13 s (35 atoms, 12 k-points) on 16 vCPUs, summing to 4.5 min.", "r²SCAN DFPT permittivity and Born charges with their ground state (7 atoms, 5×5×5 k-mesh, further k-points of its own for the field's response): 11 s on 16 vCPUs (AMD EPYC).", "phono3py and FourPhonon, phonon Boltzmann transport with three-phonon scattering and randomly sampled four-phonon processes, after a fit of force constants to given forces (7 atoms, 1,694 three-phonon q-points): 5.4 min on 16 vCPUs (AMD EPYC).", "Together these used 6.0 vCPU-hours."]}}